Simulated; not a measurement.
{"formula": "BaEr2Si3O10", "space_group": "P2_1/m", "property": "orbital make-up of the electronic states", "method": {"name": "r²SCAN, with Löwdin's projections of the states", "program": "our DFT code", "known_error": "In our tests on 61 crystals, our DFT code and VASP agreed within 0.05 eV on a centre and 1 point on a share nine times in ten, but another choice of orbitals often changes a share by 10 to 60% of itself, and typically moves a centre by 0.1 eV, or by 0.3 for an early metal's d and 0.7 for a metal's p."}, "notes": ["Our DFT code projects the states on free atoms' orbitals, made orthogonal by Löwdin's method, and our own script averages over energy, so counts and shares are approximate.", "A shell's centre is the mean energy of the middle 80% of its filled states, over all its element's atoms, and its marks are the means around their 10% and 90% points. Its count includes its share of the bonds, so a formally empty shell has one too.", "What a shell has below the lowest energy that is counted, as in the 2s bands of N, O and F, is left out, so its count can be short.", "Energies are from the valence-band top, and states are counted down to −12 eV, or −17 for Ba 5p. A shell may have gaps between its marks, so its centre is a mean and needn't be a level. Weight in a distant band can pull a mark far out, and the centre too.", "The shares of the highest filled and the lowest empty state are means over any states that are degenerate with them. Those within 0.3 eV can differ, since a flatter band nearby can outweigh that state.", "The empty d shell of Ba is projected on for the shares, and not for the counts.", "The d shells of Ba and Er are wide enough to take in part of the neighbours' states, so their weight in the filled states can be too high.", "These states are calculated without spin–orbit coupling, which would split Ba 5p.", "The remaining notes are on the crystal's structure and ground state.", "Er is calculated as trivalent, with its 4f electrons held in the core, so their moment and levels are left out. Its PAW file is pslibrary's, regenerated with an added f projector that was set by agreement with VASP.", "The gap in r²SCAN is usually too narrow, but the 4f levels that are left out, above all Pr's and Tb's, can really lie inside a wide gap, and make the real one narrower still."], "caution": "Some of these results are doubtful; see the notes after them.", "values": {"filled_shells": {"Ba 5p": {"electrons_per_atom": 5.9, "centre_eV": -10.29, "lower_mark_eV": -10.4, "upper_mark_eV": -9.4}, "Er 5d": {"electrons_per_atom": 1.2, "centre_eV": -2.85, "lower_mark_eV": -5.0, "upper_mark_eV": -0.9}, "Si 3p": {"electrons_per_atom": 0.9, "centre_eV": -4.0, "lower_mark_eV": -6.4, "upper_mark_eV": -1.9}, "O 2p": {"electrons_per_atom": 5.1, "centre_eV": -2.3, "lower_mark_eV": -5.2, "upper_mark_eV": -0.5}}, "shares_within_0.3_eV_of_the_valence_band_top_percent": {"O 2p": 95, "Er 5d": 2, "Ba 5d": 1, "Si 3p": 1, "the rest": 2}, "shares_within_0.3_eV_of_the_conduction_band_bottom_percent": {"Ba 5d": 8, "O 2p": 3, "Si 3p": 2, "Er 5d": 2, "the rest": 85}, "shares_of_the_highest_filled_state_percent": {"O 2p": 97, "Ba 5d": 1, "Er 5d": 1, "the rest": 2}, "shares_of_the_lowest_empty_state_percent": {"Ba 5d": 6, "Si 3p": 1, "O 2p": 1, "Er 5d": 1, "the rest": 91}}, "structure": {"cell": {"a": 5.376, "b": 12.154, "c": 6.822, "beta": 106.68}, "sites": [["Ba", "2e", 0.2396, 0.25, 0.4812], ["Er", "4f", 0.1549, 0.5999, 0.1823], ["Si", "2e", 0.4196, 0.25, 0.0119], ["Si", "4f", 0.3048, 0.5599, 0.7131], ["O", "2e", 0.1241, 0.25, 0.8637], ["O", "2e", 0.634, 0.25, 0.8881], ["O", "4f", 0.1034, 0.5488, 0.8528], ["O", "4f", 0.1612, 0.6207, 0.5008], ["O", "4f", 0.438, 0.056, 0.6924], ["O", "4f", 0.4519, 0.1426, 0.162]], "relaxed_in": "r²SCAN", "starting_structure": "a measured one from the Crystallography Open Database"}, "ground_state": {"method": "r²SCAN", "program": "our DFT code", "energy_above_hull_meV_per_atom": 0, "magnetic_order_without_4f_moments": "none"}, "notes_on_the_results": {"notes": ["The highest energy at which Ba 5p holds most of the states is −10.13 eV, and the next band begins 2.30 eV above that.", "The rest of the states lies in shells that aren't named, such as most elements' outer s, or in no orbital, as between the atoms. At the conduction-band bottom it is so large that the named shells are a poor description. Most metals' empty p shells aren't projected on, so their neighbours' counts and shares take in part of that weight."]}, "run_times": {"this_property": ["Our DFT code, r²SCAN single point with density of states, 2 runs (32 atoms, 60 k-points, 495-point k-mesh for the density of states): 64 to 69 s each on 16 vCPUs (AMD EPYC).", "Of these, the runs added for the analysis of the shells (methods run: r²SCAN) used 17 vCPU-minutes.", "Of these, the runs added for the analysis of the band edges (methods run: r²SCAN) used 18 vCPU-minutes.", "A calculation may also rest on runs that weren't added for it."]}}